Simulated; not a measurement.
{"material": "amorphous SiO₂/largely crystalline HfO₂ with an oxide layer of 75% Sn and 25% Nd", "family": "dipole layers between amorphous silica and largely crystalline hafnia", "design": {"dopant": "Sn", "codopant": "Nd", "share": 25}, "added_cations_1e14_per_cm2": {"Nd": 1.81, "Sn": 5.44}, "method": "Learned potentials made this structure. NEP89 quenched the two films, and PET-MAD relaxed them, and then, with every mass set to 25 u, melted the middle of the stack at 5000 K, held it at 3200 K for 4.5 ps, cooled it to 1400 K in 9 ps and then to 100 K, and relaxed it. r²SCAN in our DFT code at 500 eV (PAW, Γ point, dipole correction) then relaxed it for up to 12 steps, towards 0.12 eV/Å. Atoms tagged 0 stayed where the potentials put them, and those tagged 2 moved as one body. The undoped stacks' and crystalline oxides' values were calculated beforehand in our DFT code, with the same PAW files. A threshold shift is the vacuum step of a blank, which is the same stack with a layer of HfO₂, less this stack's. The learned potential is poor for open 4f shells, so it melted La in place of Nd, and only the DFT relaxation tells the two apart. There Nd is trivalent, with its 4f electrons held in the core, so their levels are left out of the gap.", "check_against_measurements": "This method missed its check: for six elements, differences between mean shifts were 0.32 V off, where 0.25 was allowed and predicting no change gives 0.44. That supports a large change's direction, and not its size. The other quantities are unchecked. No measured shift was compared for Nd. No measured shift was compared for Sn.", "limits": "There is no silicon channel, gate metal or fixed charge, and the layer was put at the interface by hand. The potentials have no explicit long-range electrostatics. PET-MAD's energies favour large dipoles more than r²SCAN's do, so it probably exaggerates differences between layers. The slab's free faces can set its gap. The melt's height is fixed by an assumed volume for each oxide, which the added thickness mostly repeats.", "note": "This is one small glass. Its step scatters from glass to glass by 0.6 to 1.2 V, depending on the layer, so only the mean of many is a prediction. A state's shares are as our DFT code divides it among the atoms, and another division would give other shares.", "caution": "Some of these results are doubtful; see the notes after them.", "zero_of_the_shifts": "The blank only adds HfO₂ to HfO₂, which should shift nothing, yet its vacuum step lies 0.26 ± 0.05 V from that of the stack with no layer, for an unknown cause. So the zero of these shifts is unsure by about that much, and those from the blank were mostly more negative than the measured ones. This layer's mean shift is negative from the blank and positive from the stack with no layer, so the calculation doesn't show which way it moves a threshold.", "threshold_shift_of_all_cells_V": {"mean": -0.174, "standard_error": 0.07, "cells": 122, "mean_from_the_stack_with_no_layer": 0.072}, "r2SCAN": {"vacuum_step_hafnia_less_silica_eV": -1.611, "slab_gap_eV": 2.769, "highest_filled_state_shares": {"Si": 0.01, "O": 0.94, "Hf": 0.04, "Nd": 0.0, "Sn": 0.01}, "lowest_empty_state_shares": {"Si": 0.02, "O": 0.58, "Hf": 0.04, "Nd": 0.02, "Sn": 0.34}, "threshold_shift_V": -0.167, "largest_force_left_eV_per_angstrom": 0.099, "dopants": {"Nd": {"effective_coordination_number": 5.51, "oxygen_bond_angstrom": 2.405, "share_of_its_oxygens_on_Si": 0.08, "share_of_its_oxygens_on_Hf": 0.75}, "Sn": {"effective_coordination_number": 5.0, "oxygen_bond_angstrom": 2.04, "share_of_its_oxygens_on_Si": 0.33, "share_of_its_oxygens_on_Hf": 0.7}}, "Si_O_Si_bridges": 43, "oxygens_on_one_Si": 10, "O_O_bonds": 0}, "structure_from_the_learned_potentials": {"cell_angstrom": [10.5, 10.5, 29.0], "elements": "Si O O Si O O O O O O O O O O Si O O O O Si O Si O Si O O O Si O O Si O Si Si O O O O O Si O O Si Si Si Si Si O O O O O O Si Si O O O Si Si Si Si O O O O O O Si Si O O O O O Hf O O Hf Hf O O O Hf Hf O Hf O Hf O O Hf O O O O O O O O O O Hf Hf O Hf O Hf Hf Hf O O Hf O O O O O O O O Hf O O O O O O Hf O O Hf O Hf Hf O Hf O Hf Hf Hf O O O O O Nd O Sn Sn Sn Sn O O Sn O Nd O O Sn O O O O O O O", "tags": "01100000110010110111111101010010011001101110101111100110110000110000011012222112121222122211122222122121112111112111221112112121122211112221212211111111111111111111111", "positions_angstrom": [[5.218, 5.362, 7.86], [1.574, 6.117, 11.222], [8.337, 3.758, 9.156], [4.324, 3.213, 5.971], [1.137, 1.319, 5.787], [6.629, 0.207, 5.989], [0.399, 10.289, 7.941], [4.559, 6.758, 7.301], [2.921, 4.304, 9.958], [2.933, 0.547, 12.123], [2.836, 3.386, 5.329], [2.194, 7.564, 6.517], [0.966, 8.196, 9.661], [7.838, 1.337, 8.107], [1.705, 3.456, 9.236], [9.133, 6.139, 10.041], [4.456, 1.588, 6.1], [9.188, 9.422, 9.741], [8.355, 3.664, 12.406], [9.579, 0.108, 10.803], [5.57, 5.59, 9.39], [4.146, 10.046, 9.24], [2.924, 0.565, 9.51], [6.911, 3.052, 11.919], [0.028, 6.51, 5.368], [8.681, 10.422, 12.101], [10.154, 7.907, 7.522], [1.255, 7.683, 11.157], [5.563, 3.87, 5.095], [4.366, 4.037, 7.394], [2.005, 0.893, 10.783], [4.326, 9.26, 6.148], [7.028, 4.199, 5.797], [9.447, 4.936, 9.004], [10.436, 7.878, 12.107], [3.38, 8.829, 8.513], [7.637, 2.713, 6.005], [4.7, 9.646, 10.736], [2.528, 8.5, 11.669], [1.472, 2.885, 6.065], [4.154, 6.054, 11.525], [8.298, 8.093, 13.438], [3.7, 9.528, 12.047], [0.607, 7.782, 6.199], [2.825, 5.112, 11.413], [0.201, 0.11, 6.32], [8.247, 9.71, 13.495], [5.908, 4.231, 11.57], [0.665, 0.044, 11.168], [6.219, 2.275, 13.131], [4.286, 9.076, 13.469], [1.792, 2.91, 7.657], [9.182, 0.542, 6.008], [5.648, 5.701, 11.0], [8.103, 2.199, 9.44], [9.522, 5.233, 7.418], [6.968, 2.098, 10.593], [1.492, 2.351, 10.425], [10.381, 8.952, 8.754], [7.81, 1.194, 6.505], [5.103, 0.162, 6.541], [3.623, 8.076, 7.087], [0.4, 4.358, 9.348], [9.408, 1.541, 10.118], [5.194, 0.178, 8.149], [0.514, 9.245, 5.484], [6.644, 5.122, 7.092], [0.252, 3.848, 5.592], [9.777, 5.136, 5.831], [6.687, 1.476, 14.444], [2.581, 4.232, 12.77], [8.309, 4.967, 5.109], [0.083, 9.671, 20.239], [5.45, 8.429, 22.08], [5.451, 5.71, 21.896], [1.954, 6.964, 23.478], [1.952, 5.711, 21.896], [7.296, 1.918, 20.133], [9.125, 5.699, 19.738], [5.448, 1.709, 23.469], [5.434, 2.127, 18.365], [3.698, 0.416, 23.834], [3.748, 9.994, 20.214], [7.199, 9.547, 22.366], [0.2, 4.302, 22.384], [1.948, 3.184, 22.087], [3.863, 8.518, 18.518], [7.197, 2.856, 23.904], [8.947, 1.709, 23.472], [8.95, 3.187, 22.091], [0.231, 1.642, 19.602], [10.425, 7.799, 14.48], [6.736, 7.327, 16.5], [7.199, 8.111, 23.9], [1.944, 0.461, 21.883], [8.954, 5.715, 21.902], [8.947, 0.462, 21.883], [1.952, 8.431, 22.08], [0.437, 6.796, 19.503], [0.198, 2.856, 23.905], [5.448, 0.458, 21.882], [3.819, 7.822, 16.665], [3.7, 4.299, 22.376], [1.816, 0.348, 19.707], [0.216, 4.42, 20.267], [5.261, 5.743, 19.768], [3.702, 8.113, 23.899], [1.982, 5.426, 19.686], [4.008, 1.616, 16.749], [8.965, 0.679, 19.747], [9.133, 9.872, 18.135], [3.753, 4.44, 20.266], [5.451, 6.963, 23.479], [9.472, 9.934, 14.577], [3.414, 6.882, 19.601], [5.83, 4.803, 17.971], [7.197, 0.414, 23.839], [3.703, 5.668, 23.851], [7.262, 10.018, 16.463], [5.293, 9.937, 18.142], [8.243, 1.988, 14.882], [3.701, 9.547, 22.362], [8.58, 7.426, 18.839], [1.886, 9.226, 18.411], [7.201, 5.668, 23.856], [0.271, 1.108, 16.352], [8.951, 8.434, 22.088], [7.201, 9.842, 20.079], [5.627, 0.619, 19.759], [5.45, 3.183, 22.084], [0.208, 5.668, 23.859], [1.947, 1.709, 23.471], [8.823, 4.44, 18.228], [5.967, 5.605, 16.111], [7.124, 8.658, 17.906], [7.143, 4.772, 20.221], [0.202, 9.549, 22.364], [0.195, 0.414, 23.839], [8.953, 6.966, 23.484], [10.485, 8.357, 18.363], [7.2, 4.301, 22.381], [1.894, 4.778, 17.875], [3.698, 2.857, 23.9], [0.205, 8.112, 23.898], [5.642, 1.758, 15.606], [10.311, 7.856, 16.435], [0.454, 3.074, 17.7], [2.697, 1.517, 18.36], [8.89, 0.532, 16.336], [3.122, 8.552, 15.02], [2.427, 4.731, 14.739], [7.164, 3.268, 18.588], [0.368, 3.693, 14.934], [1.4, 9.202, 14.297], [8.991, 4.04, 14.277], [7.42, 4.632, 15.281], [1.452, 1.093, 14.457], [5.71, 7.546, 19.042], [9.57, 5.898, 13.608], [8.715, 6.688, 11.93], [2.792, 2.853, 15.654], [8.523, 1.858, 17.898], [4.275, 5.338, 15.167], [3.214, 0.078, 15.748], [1.788, 6.695, 14.637], [6.885, 10.439, 13.922], [6.776, 6.712, 11.54]]}, "structure_after_r2SCAN": {"cell_angstrom": [10.5, 10.5, 29.0], "elements": "Si O O Si O O O O O O O O O O Si O O O O Si O Si O Si O O O Si O O Si O Si Si O O O O O Si O O Si Si Si Si Si O O O O O O Si Si O O O Si Si Si Si O O O O O O Si Si O O O O O Hf O O Hf Hf O O O Hf Hf O Hf O Hf O O Hf O O O O O O O O O O Hf Hf O Hf O Hf Hf Hf O O Hf O O O O O O O O Hf O O O O O O Hf O O Hf O Hf Hf O Hf O Hf Hf Hf O O O O O Nd O Sn Sn Sn Sn O O Sn O Nd O O Sn O O O O O O O", "tags": "01100000110010110111111101010010011001101110101111100110110000110000011012222112121222122211122222122121112111112111221112112121122211112221212211111111111111111111111", "positions_angstrom": [[5.218, 5.362, 7.86], [1.489, 6.112, 11.196], [8.265, 3.784, 9.139], [4.324, 3.213, 5.971], [1.137, 1.319, 5.787], [6.629, 0.207, 5.989], [0.399, 10.289, 7.941], [4.559, 6.758, 7.301], [2.864, 4.335, 9.913], [2.903, 0.518, 12.106], [2.836, 3.386, 5.329], [2.194, 7.564, 6.517], [0.978, 8.207, 9.632], [7.838, 1.337, 8.107], [1.665, 3.454, 9.225], [9.082, 6.176, 9.958], [4.456, 1.588, 6.1], [9.175, 9.433, 9.71], [8.262, 3.555, 12.27], [9.541, 0.14, 10.752], [5.522, 5.588, 9.389], [4.143, 10.049, 9.225], [2.907, 0.552, 9.5], [6.785, 3.01, 11.82], [0.028, 6.51, 5.368], [8.58, 10.45, 11.999], [10.154, 7.907, 7.522], [1.215, 7.679, 11.124], [5.563, 3.87, 5.095], [4.366, 4.037, 7.394], [1.985, 0.885, 10.764], [4.326, 9.26, 6.148], [7.028, 4.199, 5.797], [9.405, 4.927, 8.986], [10.36, 7.891, 12.01], [3.38, 8.829, 8.513], [7.637, 2.713, 6.005], [4.698, 9.642, 10.714], [2.49, 8.493, 11.631], [1.472, 2.885, 6.065], [4.061, 6.049, 11.518], [8.194, 8.075, 13.282], [3.68, 9.504, 11.996], [0.607, 7.782, 6.199], [2.736, 5.102, 11.382], [0.201, 0.11, 6.32], [8.135, 9.686, 13.35], [5.798, 4.219, 11.548], [0.617, 0.08, 11.172], [6.065, 2.198, 12.988], [4.268, 8.992, 13.391], [1.792, 2.91, 7.657], [9.182, 0.542, 6.008], [5.549, 5.692, 10.992], [8.055, 2.223, 9.417], [9.522, 5.233, 7.418], [6.847, 2.091, 10.478], [1.49, 2.346, 10.416], [10.381, 8.952, 8.754], [7.81, 1.194, 6.505], [5.103, 0.162, 6.541], [3.623, 8.076, 7.087], [0.328, 4.306, 9.366], [9.368, 1.591, 10.111], [5.194, 0.178, 8.149], [0.514, 9.245, 5.484], [6.644, 5.122, 7.092], [0.252, 3.848, 5.592], [9.777, 5.136, 5.831], [6.569, 1.42, 14.291], [2.45, 4.187, 12.694], [8.309, 4.967, 5.109], [-0.047, 9.574, 19.938], [5.315, 8.317, 21.754], [5.316, 5.598, 21.569], [1.818, 6.853, 23.151], [1.817, 5.599, 21.569], [7.165, 1.828, 19.843], [9.006, 5.608, 19.425], [5.313, 1.597, 23.143], [5.28, 2.078, 18.138], [3.563, 0.304, 23.507], [3.609, 9.897, 19.908], [7.064, 9.435, 22.04], [0.065, 4.19, 22.057], [1.812, 3.072, 21.761], [3.73, 8.428, 18.258], [7.062, 2.744, 23.577], [8.812, 1.597, 23.145], [8.815, 3.076, 21.764], [0.088, 1.549, 19.322], [10.323, 7.758, 14.303], [6.623, 7.281, 16.232], [7.064, 7.999, 23.573], [1.808, 0.349, 21.556], [8.819, 5.603, 21.575], [8.812, 0.35, 21.556], [1.817, 8.319, 21.753], [0.319, 6.68, 19.211], [0.063, 2.744, 23.578], [5.313, 0.346, 21.555], [3.727, 7.694, 16.433], [3.565, 4.187, 22.05], [1.68, 0.267, 19.397], [0.096, 4.293, 19.91], [5.116, 5.655, 19.458], [3.566, 8.001, 23.572], [1.856, 5.298, 19.326], [3.876, 1.549, 16.535], [8.829, 0.6, 19.461], [9.017, 9.79, 17.862], [3.618, 4.328, 19.934], [5.316, 6.851, 23.152], [9.382, 9.893, 14.408], [3.273, 6.758, 19.277], [5.707, 4.733, 17.671], [7.062, 0.303, 23.512], [3.568, 5.556, 23.524], [7.137, 9.998, 16.258], [5.137, 9.868, 17.846], [8.125, 1.932, 14.701], [3.566, 9.436, 22.036], [8.453, 7.351, 18.597], [1.757, 9.153, 18.105], [7.066, 5.556, 23.53], [0.17, 1.056, 16.181], [8.816, 8.322, 21.762], [7.065, 9.752, 19.764], [5.487, 0.528, 19.462], [5.315, 3.071, 21.758], [0.073, 5.556, 23.533], [1.812, 1.597, 23.144], [8.698, 4.364, 17.9], [5.831, 5.576, 15.832], [7.002, 8.587, 17.648], [7.017, 4.658, 19.904], [0.067, 9.437, 22.038], [0.06, 0.302, 23.513], [8.818, 6.854, 23.158], [10.36, 8.272, 18.129], [7.065, 4.19, 22.055], [1.733, 4.715, 17.483], [3.563, 2.745, 23.573], [0.07, 8.0, 23.571], [5.54, 1.728, 15.456], [10.151, 7.734, 16.234], [0.253, 2.993, 17.47], [2.555, 1.495, 18.129], [8.792, 0.475, 16.114], [3.005, 8.476, 14.839], [2.25, 4.672, 14.662], [7.025, 3.192, 18.3], [0.228, 3.63, 14.815], [1.293, 9.169, 14.162], [8.885, 3.992, 14.112], [7.275, 4.57, 15.043], [1.37, 1.027, 14.312], [5.572, 7.477, 18.786], [9.463, 5.841, 13.448], [8.628, 6.693, 11.813], [2.656, 2.738, 15.429], [8.414, 1.806, 17.648], [4.117, 5.246, 14.966], [3.096, 0.003, 15.551], [1.668, 6.654, 14.469], [6.759, 10.382, 13.768], [6.685, 6.698, 11.511]]}, "notes_on_the_results": {"known_limit": "Where our DFT code holds a lanthanide's 4f shell in the core, it uses pslibrary's PAW files with an added f projector. That projector was set by agreement with VASP, so a repeat in VASP isn't wholly independent. "}, "run_times": ["melt and quench of 2 cells with the learned potential PET-MAD, 64 runs (167 atoms): 2,183 to 5,127 s each on 4 vCPUs (AMD EPYC, Intel Xeon).", "r²SCAN relaxation in our DFT code, 128 runs (167 atoms): 126 to 1,354 s each on 16 vCPUs (AMD EPYC, Intel Xeon).", "HSE06 single point in our DFT code, 3 runs (167 atoms): 932 to 1,155 s each on 16 vCPUs (Intel Xeon)."]}